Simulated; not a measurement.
{"material": "amorphous SiO₂/largely crystalline HfO₂ with an oxide layer of 50% Sm and 50% Ti", "family": "dipole layers between amorphous silica and largely crystalline hafnia", "design": {"dopant": "Ti", "codopant": "Sm", "share": 50}, "added_cations_1e14_per_cm2": {"Sm": 3.63, "Ti": 3.63}, "method": "Learned potentials made this structure. NEP89 quenched the two films, and PET-MAD relaxed them, and then, with every mass set to 25 u, melted the middle of the stack at 5000 K, held it at 3200 K for 4.5 ps, cooled it to 1400 K in 9 ps and then to 100 K, and relaxed it. r²SCAN in our DFT code at 500 eV (PAW, Γ point, dipole correction) then relaxed it for up to 12 steps, towards 0.12 eV/Å. Atoms tagged 0 stayed where the potentials put them, and those tagged 2 moved as one body. The undoped stacks' and crystalline oxides' values were calculated beforehand in our DFT code, with the same PAW files. A threshold shift is the vacuum step of a blank, which is the same stack with a layer of HfO₂, less this stack's. The learned potential is poor for open 4f shells, so it melted Y in place of Sm, and only the DFT relaxation tells the two apart. There Sm is trivalent, with its 4f electrons held in the core, so their levels are left out of the gap.", "check_against_measurements": "This method missed its check: for six elements, differences between mean shifts were 0.32 V off, where 0.25 was allowed and predicting no change gives 0.44. That supports a large change's direction, and not its size. The other quantities are unchecked. No measured shift was compared for Sm. Measured with Ti alone, in other stacks: about +0.25 V for 1 nm of its oxide (Maeng et al., Applied Physics Letters 96, 082905, 2010).", "limits": "There is no silicon channel, gate metal or fixed charge, and the layer was put at the interface by hand. The potentials have no explicit long-range electrostatics. PET-MAD's energies favour large dipoles more than r²SCAN's do, so it probably exaggerates differences between layers. The slab's free faces can set its gap. The melt's height is fixed by an assumed volume for each oxide, which the added thickness mostly repeats.", "note": "This is one small glass. Its step scatters from glass to glass by 0.6 to 1.2 V, depending on the layer, so only the mean of many is a prediction. A state's shares are as our DFT code divides it among the atoms, and another division would give other shares.", "caution": "Some of these results are doubtful; see the notes after them.", "zero_of_the_shifts": "The blank only adds HfO₂ to HfO₂, which should shift nothing, yet its vacuum step lies 0.26 ± 0.05 V from that of the stack with no layer, for an unknown cause. So the zero of these shifts is unsure by about that much, and those from the blank were mostly more negative than the measured ones. This layer's mean shift is negative from the blank and positive from the stack with no layer, so the calculation doesn't show which way it moves a threshold.", "threshold_shift_of_all_cells_V": {"mean": -0.202, "standard_error": 0.065, "cells": 126, "mean_from_the_stack_with_no_layer": 0.062}, "r2SCAN": {"vacuum_step_hafnia_less_silica_eV": -1.43, "slab_gap_eV": 3.599, "highest_filled_state_shares": {"Si": 0.0, "O": 0.95, "Hf": 0.04, "Sm": 0.0, "Ti": 0.01}, "lowest_empty_state_shares": {"Si": 0.0, "O": 0.22, "Hf": 0.04, "Sm": 0.01, "Ti": 0.73}, "threshold_shift_V": -0.171, "largest_force_left_eV_per_angstrom": 0.093, "dopants": {"Sm": {"effective_coordination_number": 5.88, "oxygen_bond_angstrom": 2.339, "share_of_its_oxygens_on_Si": 0.3, "share_of_its_oxygens_on_Hf": 0.55}, "Ti": {"effective_coordination_number": 4.34, "oxygen_bond_angstrom": 1.866, "share_of_its_oxygens_on_Si": 0.17, "share_of_its_oxygens_on_Hf": 0.61}}, "Si_O_Si_bridges": 45, "oxygens_on_one_Si": 6, "O_O_bonds": 0}, "structure_from_the_learned_potentials": {"cell_angstrom": [10.5, 10.5, 29.0], "elements": "Si Si Si Si O Si O O O O O O O O Si O Si O O O O Si Si O Si O Si Si O Si O Si O O Si O O Si Si O Si O O O Si O Si O O O O O O O O Si O O O Si O O O O O O Si O O O Si O O O O Hf Hf Hf O O Hf O Hf O Hf O O Hf O O Hf Hf O O Hf Hf O O Hf Hf O O O O Hf O O Hf O Hf O O Hf O O O O O O O Hf O O O O Hf Hf O O O O O Hf Hf O O O O O O O O Hf Hf O Sm O O Ti O O O Sm Ti O Sm Ti O O O Ti O O Sm O O", "tags": "1011010101001010100110011001000000101001000111001101111100101101010111101222222221111221111221211111112211122121212122121112112122111222121222221111111111111111111111", "positions_angstrom": [[2.894, 1.009, 12.764], [0.029, 0.477, 6.193], [5.258, 1.194, 10.961], [1.352, 1.127, 9.884], [0.359, 4.674, 5.554], [9.51, 2.591, 10.899], [9.82, 3.483, 7.576], [9.218, 1.15, 11.548], [0.684, 6.24, 7.764], [2.847, 10.17, 13.723], [0.181, 1.954, 5.542], [3.672, 9.9, 7.845], [0.307, 7.563, 9.916], [10.15, 7.222, 5.565], [4.591, 3.874, 9.482], [7.643, 7.976, 5.643], [10.343, 6.166, 9.159], [6.54, 6.491, 7.441], [8.519, 3.264, 5.273], [4.728, 10.438, 10.1], [1.042, 8.271, 12.361], [5.299, 6.483, 8.453], [2.772, 0.63, 7.244], [4.106, 4.914, 12.74], [8.105, 0.022, 11.134], [7.267, 3.893, 7.495], [9.726, 9.904, 8.714], [2.979, 5.076, 11.627], [4.418, 3.445, 7.944], [9.18, 8.419, 6.069], [9.658, 9.838, 5.394], [4.358, 3.107, 6.374], [4.987, 6.878, 5.362], [2.139, 1.494, 8.472], [0.132, 4.907, 11.982], [1.559, 10.446, 6.402], [0.589, 10.041, 16.269], [0.732, 6.16, 6.134], [6.57, 6.749, 5.852], [5.042, 7.952, 9.148], [3.713, 6.039, 6.025], [9.44, 8.628, 7.688], [3.912, 6.239, 7.629], [5.26, 2.606, 10.191], [4.037, 9.228, 9.296], [2.577, 6.565, 11.141], [8.556, 4.02, 8.45], [9.779, 0.637, 7.638], [4.445, 1.308, 12.361], [10.107, 6.161, 12.865], [2.232, 6.563, 5.632], [0.404, 2.404, 10.104], [5.464, 5.267, 9.517], [6.779, 0.923, 11.292], [8.427, 3.15, 9.812], [1.631, 7.851, 10.873], [7.074, 5.351, 5.202], [8.817, 5.601, 8.773], [9.646, 3.643, 12.135], [9.993, 3.36, 5.965], [0.247, 5.144, 10.372], [2.14, 0.93, 11.308], [3.708, 4.437, 5.677], [0.532, 10.22, 9.631], [3.584, 1.677, 6.285], [1.644, 4.54, 12.477], [7.146, 3.866, 5.871], [3.213, 4.188, 10.282], [2.684, 8.836, 10.126], [8.401, 10.022, 9.616], [0.121, 7.561, 13.525], [5.812, 2.971, 5.64], [7.545, 3.287, 16.383], [0.728, 6.69, 23.745], [7.731, 6.69, 23.738], [4.231, 0.071, 22.267], [5.98, 2.736, 23.368], [7.73, 0.073, 22.269], [5.98, 4.206, 21.975], [9.483, 6.735, 21.782], [9.48, 2.735, 23.374], [7.696, 2.871, 19.816], [4.127, 9.441, 18.337], [0.768, 2.872, 19.572], [0.784, 9.565, 18.511], [5.982, 6.734, 21.782], [9.481, 4.206, 21.984], [4.21, 4.4, 18.356], [1.45, 4.931, 15.856], [4.189, 5.573, 20.059], [7.662, 9.599, 18.3], [7.731, 5.321, 22.265], [7.726, 3.883, 23.795], [0.718, 5.643, 20.226], [0.731, 5.323, 22.27], [7.721, 4.242, 18.294], [2.681, 2.973, 17.843], [7.908, 8.054, 19.578], [0.74, 3.883, 17.629], [2.496, 1.807, 19.653], [7.642, 0.308, 20.076], [9.383, 2.847, 17.985], [2.477, 1.486, 21.785], [2.479, 9.459, 21.984], [9.502, 1.73, 19.716], [9.986, 8.026, 17.752], [0.728, 0.37, 20.147], [0.728, 0.073, 22.271], [5.982, 1.483, 21.785], [6.044, 6.992, 19.626], [2.477, 6.737, 21.787], [5.93, 8.518, 18.102], [4.23, 5.322, 22.266], [0.648, 2.406, 16.211], [4.232, 6.688, 23.74], [4.499, 2.389, 15.607], [9.479, 9.458, 21.979], [4.231, 3.881, 23.793], [4.342, 0.292, 19.948], [5.981, 9.455, 21.978], [5.944, 1.736, 19.658], [6.29, 0.667, 17.83], [7.799, 5.585, 20.098], [0.73, 1.441, 23.745], [9.525, 5.317, 18.073], [9.589, 6.724, 19.586], [2.48, 2.735, 23.371], [9.495, 0.264, 18.265], [7.729, 9.132, 23.795], [0.727, 9.133, 23.796], [2.438, 8.174, 17.925], [2.425, 0.332, 18.196], [2.39, 6.909, 19.728], [2.479, 7.986, 23.372], [4.231, 9.13, 23.794], [0.73, 3.883, 23.798], [0.727, 8.154, 19.932], [7.73, 1.44, 23.744], [4.174, 8.044, 19.826], [4.23, 1.439, 23.74], [2.48, 4.208, 21.982], [9.48, 1.486, 21.788], [5.981, 7.984, 23.368], [9.479, 7.984, 23.368], [3.304, 7.314, 15.104], [9.218, 1.473, 16.298], [7.22, 1.085, 15.142], [8.021, 9.33, 12.142], [6.151, 2.053, 16.298], [4.002, 9.904, 16.285], [8.331, 9.465, 16.293], [3.944, 5.195, 16.411], [7.416, 9.596, 14.138], [10.047, 8.599, 15.983], [2.238, 5.544, 18.221], [2.502, 1.153, 15.971], [2.455, 6.333, 16.412], [9.397, 8.481, 14.126], [4.187, 2.882, 19.942], [6.064, 5.589, 18.209], [3.921, 8.946, 14.695], [5.768, 3.083, 18.059], [2.376, 2.112, 13.839], [3.28, 4.05, 14.495], [0.752, 7.385, 15.057], [5.513, 8.754, 14.065]]}, "structure_after_r2SCAN": {"cell_angstrom": [10.5, 10.5, 29.0], "elements": "Si Si Si Si O Si O O O O O O O O Si O Si O O O O Si Si O Si O Si Si O Si O Si O O Si O O Si Si O Si O O O Si O Si O O O O O O O O Si O O O Si O O O O O O Si O O O Si O O O O Hf Hf Hf O O Hf O Hf O Hf O O Hf O O Hf Hf O O Hf Hf O O Hf Hf O O O O Hf O O Hf O Hf O O Hf O O O O O O O Hf O O O O Hf Hf O O O O O Hf Hf O O O O O O O O Hf Hf O Sm O O Ti O O O Sm Ti O Sm Ti O O O Ti O O Sm O O", "tags": "1011010101001010100110011001000000101001000111001101111100101101010111101222222221111221111221211111112211122121212122121112112122111222121222221111111111111111111111", "positions_angstrom": [[2.9, 1.01, 12.642], [0.029, 0.477, 6.193], [5.328, 1.179, 10.935], [1.334, 1.099, 9.84], [0.359, 4.674, 5.554], [9.507, 2.555, 10.875], [9.82, 3.483, 7.576], [9.2, 1.13, 11.552], [0.684, 6.24, 7.764], [2.869, 10.166, 13.592], [0.181, 1.954, 5.542], [3.672, 9.9, 7.845], [0.309, 7.527, 9.916], [10.15, 7.222, 5.565], [4.687, 3.822, 9.466], [7.643, 7.976, 5.643], [10.348, 6.141, 9.144], [6.54, 6.491, 7.441], [8.519, 3.264, 5.273], [4.777, 10.446, 10.063], [1.2, 8.136, 12.314], [5.299, 6.483, 8.453], [2.772, 0.63, 7.244], [4.263, 4.976, 12.495], [8.142, -0.032, 11.104], [7.267, 3.893, 7.495], [9.726, 9.904, 8.714], [3.069, 5.055, 11.459], [4.418, 3.445, 7.944], [9.18, 8.419, 6.069], [9.658, 9.838, 5.394], [4.358, 3.107, 6.374], [4.987, 6.878, 5.362], [2.139, 1.494, 8.472], [0.223, 4.831, 11.899], [1.559, 10.446, 6.402], [0.676, 9.877, 16.072], [0.732, 6.16, 6.134], [6.57, 6.749, 5.852], [5.072, 7.957, 9.138], [3.713, 6.039, 6.025], [9.44, 8.628, 7.688], [3.912, 6.239, 7.629], [5.46, 2.573, 10.132], [4.072, 9.232, 9.279], [2.644, 6.489, 10.861], [8.556, 4.02, 8.45], [9.779, 0.637, 7.638], [4.43, 1.393, 12.26], [10.153, 6.072, 12.755], [2.232, 6.563, 5.632], [0.372, 2.357, 10.051], [5.483, 5.258, 9.51], [6.765, 0.741, 11.462], [8.418, 3.152, 9.819], [1.695, 7.793, 10.778], [7.074, 5.351, 5.202], [8.817, 5.601, 8.773], [9.748, 3.572, 12.121], [9.993, 3.36, 5.965], [0.286, 5.068, 10.292], [2.142, 0.881, 11.22], [3.708, 4.437, 5.677], [0.528, 10.178, 9.624], [3.584, 1.677, 6.285], [1.76, 4.56, 12.367], [7.146, 3.866, 5.871], [3.27, 4.029, 10.22], [2.718, 8.847, 10.1], [8.366, 10.114, 9.545], [0.204, 7.441, 13.415], [5.812, 2.971, 5.64], [7.668, 3.111, 16.124], [0.858, 6.496, 23.481], [7.862, 6.496, 23.474], [4.361, -0.123, 22.004], [6.11, 2.542, 23.104], [7.861, -0.121, 22.005], [6.11, 4.012, 21.712], [9.613, 6.541, 21.519], [9.61, 2.541, 23.111], [7.821, 2.685, 19.574], [4.259, 9.225, 18.063], [0.913, 2.68, 19.318], [0.898, 9.404, 18.278], [6.112, 6.54, 21.518], [9.611, 4.013, 21.72], [4.344, 4.228, 18.11], [1.563, 4.824, 15.671], [4.327, 5.386, 19.807], [7.802, 9.416, 18.096], [7.861, 5.127, 22.001], [7.857, 3.689, 23.532], [0.823, 5.447, 19.962], [0.861, 5.129, 22.007], [7.851, 4.062, 18.05], [2.839, 2.786, 17.599], [8.01, 7.864, 19.379], [0.86, 3.738, 17.426], [2.651, 1.616, 19.398], [7.762, 0.12, 19.83], [9.499, 2.701, 17.756], [2.607, 1.293, 21.522], [2.61, 9.265, 21.72], [9.633, 1.57, 19.463], [10.0, 7.904, 17.574], [0.865, 0.192, 19.891], [0.859, -0.121, 22.007], [6.112, 1.29, 21.521], [6.17, 6.804, 19.368], [2.607, 6.544, 21.523], [6.073, 8.331, 17.863], [4.361, 5.128, 22.003], [0.782, 2.293, 16.022], [4.362, 6.494, 23.477], [4.635, 2.284, 15.376], [9.61, 9.264, 21.715], [4.361, 3.687, 23.53], [4.489, 0.092, 19.673], [6.111, 9.262, 21.714], [6.075, 1.552, 19.406], [6.444, 0.496, 17.57], [7.929, 5.386, 19.836], [0.86, 1.247, 23.482], [9.642, 5.169, 17.808], [9.697, 6.549, 19.341], [2.61, 2.541, 23.107], [9.617, 0.101, 18.041], [7.859, 8.938, 23.532], [0.857, 8.939, 23.532], [2.536, 7.949, 17.633], [2.573, 0.107, 17.963], [2.502, 6.71, 19.475], [2.609, 7.792, 23.108], [4.361, 8.936, 23.531], [0.861, 3.69, 23.534], [0.86, 7.968, 19.672], [7.861, 1.247, 23.481], [4.278, 7.848, 19.54], [4.36, 1.245, 23.476], [2.611, 4.014, 21.718], [9.61, 1.292, 21.525], [6.111, 7.79, 23.104], [9.61, 7.791, 23.105], [3.328, 7.042, 14.749], [9.31, 1.322, 15.974], [7.227, 0.919, 14.846], [8.219, 9.174, 11.976], [6.264, 1.896, 16.06], [4.157, 9.601, 15.993], [8.384, 9.335, 16.073], [4.087, 5.15, 16.26], [7.326, 9.355, 13.937], [10.089, 8.47, 15.809], [2.347, 5.332, 18.009], [2.639, 1.027, 15.742], [2.534, 6.241, 16.218], [9.462, 8.343, 13.97], [4.325, 2.687, 19.718], [6.208, 5.416, 17.95], [3.87, 8.734, 14.383], [5.901, 2.915, 17.826], [2.364, 2.123, 13.669], [3.466, 4.054, 14.296], [0.818, 7.256, 14.941], [5.349, 8.554, 13.541]]}, "notes_on_the_results": {"known_limit": "Where our DFT code holds a lanthanide's 4f shell in the core, it uses pslibrary's PAW files with an added f projector. That projector was set by agreement with VASP, so a repeat in VASP isn't wholly independent. "}, "run_times": ["melt and quench of 2 cells with the learned potential PET-MAD, 64 runs (166 atoms): 2,433 to 7,972 s each on 4 vCPUs (AMD EPYC, Intel Xeon).", "r²SCAN relaxation in our DFT code, 128 runs (166 atoms): 126 to 1,040 s each on 16 vCPUs (AMD EPYC, Intel Xeon).", "HSE06 single point in our DFT code, 4 runs (166 atoms): 474 to 921 s each on 16 vCPUs (AMD EPYC)."]}